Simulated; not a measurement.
{"formula": "Li4RhOsO6", "space_group": "C2", "property": "refractive index and optical absorption", "method": {"name": "r²SCAN by independent particles, moved to HSE06's gap, without excitons, local fields, phonons or spin–orbit coupling", "program": "dft", "known_error": "We have no test on magnets, and in our tests on 54 other crystals with direct gaps over 1.2 eV, it missed the refractive index measured below the gap by 3% on average."}, "notes": ["Spin–orbit coupling, which is left out, may change the gap and this spectrum.", "The onsets share the error of HSE06's gap. In our one test on a magnet of a 4d or 5d metal HSE06's gap was about 2 eV wider than the measured one, and in 44 magnetic insulators of 3d metals it missed by 0.7 eV on average.", "The remaining notes are on the crystal's structure and ground state.", "With spin–orbit coupling a gap in r²SCAN is usually too narrow, so it needn't be nearer the real one than the gap without.", "The magnetic orders were compared without spin–orbit coupling, which is strong on Os, and can change which is lowest.", "r²SCAN can choose the wrong magnetic order, or give one to a crystal that really has none."], "caution": "Some of these results are doubtful; see the notes after them.", "structure": {"cell": {"a": 5.108, "b": 8.832, "c": 5.101, "beta": 109.56}, "sites": [["Li", "2a", 0, 0, 0], ["Li", "2a", 0, 0.3203, 0], ["Li", "2a", 0, 0.6681, 0], ["Li", "2b", 0, 0.1622, 0.5], ["Rh", "2b", 0, 0.8292, 0.5], ["Os", "2b", 0, 0.496, 0.5], ["O", "4c", 0.2337, 0.6568, 0.7377], ["O", "4c", 0.2407, 0.4925, 0.2669], ["O", "4c", 0.2431, 0.3385, 0.7355]], "relaxed_in": "r²SCAN", "starting_structure": "a calculated one from the Open Quantum Materials Database"}, "values": {"refractive_index_at_long_wavelengths": 2.3, "electronic_permittivity": 5.29, "refractive_index_at_589_nm": 2.46, "refractive_index_at_589_nm_by_polarisation": {"perpendicular to the ab plane": 2.24, "along b": 2.56, "along a": 2.57}, "birefringence_at_long_wavelengths": 0.238, "birefringence_at_589_nm": 0.33, "abbe_number": null, "onset_of_direct_absorption_at_1_per_μm_eV": 2.79, "onset_above_band_gap_eV": 0.26, "onset_of_direct_absorption_at_10_per_μm_eV": 2.93, "direct_absorption_at_589_nm_per_μm": 0, "efficiency_of_an_ideal_solar_cell_0.5_μm_thick_by_direct_absorption_percent": 7.9}, "ground_state": {"method": "r²SCAN", "program": "dft", "energy_above_hull_meV_per_atom": 0, "magnetic_order": "antiferromagnetic"}, "notes_on_the_results": {"notes": ["Every transition is moved up by 1.37 eV, which makes the least direct gap 2.60 eV, as in HSE06. The band gap in HSE06 is 2.52 eV, and without phonons nothing is absorbed between the two.", "The transition across r²SCAN's least direct gap is weak: its Kane energy 2|p|²/m is 0.01 eV, as a mean over polarisations. No transition at that point up to 3.0 eV higher has a mean Kane energy of 1 eV.", "Some polarisation reaches 1 per μm at 2.62 eV, and at 2.86 eV all of them do, a spread of 0.24 eV. The first polarisation lies at 3° from a and the last at 22° from a, 20° apart. In between, the strongest absorption falls back to 0.88 per μm, at 2.68 eV.", "Up to 10 eV, the mean ε₂, smoothed by 0.1 eV, has peaks of 6.4 at 3.2 eV, 4.9 at 5.1 eV, 7.5 at 6.6 eV and 6.0 at 8.8 eV.", "The mean index rises by 0.2151 from 656 to 486 nm, for an Abbe number of 6.8, which doesn't count, since the crystal absorbs at or near those wavelengths.", "Sunlight (AM1.5G) offers 5.9 mA/cm² above the band gap of 2.52 eV, of which a film 500 nm thick on a mirror, with no reflection at its front, absorbs 3.9 by direct transitions. With only the radiative loss of a perfect absorber with that gap, a film's efficiency would be 7.9%. That is as uncertain as the absorption near the edge.", "The shift exceeds the gap that it corrects, so the strength of the absorption near the edge is uncertain. Where that absorption is strong, the index is uncertain too, even at long wavelengths. In a magnet one shift for all transitions is crude, and those within an ion's own shell, which colour many such crystals, are missing. If p, d or f levels of Os form a band edge, spin–orbit coupling mixes them, which can brighten a weak or forbidden transition, though not one that parity forbids, and can shrink the spread between polarisations.", "The remaining notes are on the crystal's structure and ground state.", "Without a U, the gap in r²SCAN of a compound with moments on an open d shell can be several times too narrow."]}, "run_times": {"this_property": ["HSE06 single point with band energies (24 atoms, 32 k-points, bands at 5 k-points, spin-polarised): 29 s on 16 vCPUs (AMD EPYC).", "r²SCAN single point with independent-particle optics (24 atoms, 225 k-points, 157 bands, k·p interpolation between the k-points, spin-polarised): 64 s on 16 vCPUs (AMD EPYC).", "r²SCAN single point with independent-particle optics (24 atoms, 225 k-points, 1 k-point for the optics, 49 empty bands, spin-polarised): 22 s on 16 vCPUs (AMD EPYC).", "Together these used 31 vCPU-minutes."]}}